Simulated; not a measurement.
{"formula": "TiMnIrGe", "space_group": "F-43m", "property": "refractive index and optical absorption", "method": {"name": "r²SCAN by independent particles, moved to HSE06's gap, without excitons, local fields, phonons or spin–orbit coupling", "program": "dft"}, "notes": ["The onsets share the error of HSE06's gap. In our tests on eight compounds of Cr, Fe, Co or Ni without moments, HSE06's gap was always wider than the measured one, by 0.5 to 2.3 eV, about as much as it lay above plain r²SCAN's.", "The remaining notes are on the crystal's structure and ground state.", "In an intermetallic compound, boride, carbide or silicide of a transition metal, the gap in r²SCAN can be too wide as well as too narrow."], "caution": "Some of these results are doubtful; see the notes after them.", "values": {"refractive_index_at_long_wavelengths": 4.36, "electronic_permittivity": 19.0, "refractive_index_at_589_nm": 5.3, "abbe_number": null, "onset_of_direct_absorption_at_1_per_μm_eV": 2.01, "onset_above_band_gap_eV": 0.76, "onset_of_direct_absorption_at_10_per_μm_eV": 2.5, "direct_absorption_at_589_nm_per_μm": 4.1, "efficiency_of_an_ideal_solar_cell_0.5_μm_thick_by_direct_absorption_percent": 12.0}, "structure": {"cell": {"a": 5.969}, "sites": [["Ti", "4a", 0, 0, 0], ["Mn", "4c", 0.25, 0.25, 0.25], ["Ir", "4d", 0.75, 0.75, 0.75], ["Ge", "4b", 0.5, 0.5, 0.5]], "relaxed_in": "r²SCAN", "starting_structure": "a calculated one from the Open Quantum Materials Database"}, "ground_state": {"method": "r²SCAN", "program": "dft", "energy_above_hull_meV_per_atom": 134, "magnetic_order": "none"}, "notes_on_the_results": {"notes": ["The shift to HSE06's gap, of 1.17 eV, is probably set by d or f levels. It would then be false for the other transitions, and this spectrum far from the real one.", "Every transition is moved up by 1.17 eV, which makes the least direct gap 2.01 eV, as in HSE06. The band gap in HSE06 is 1.25 eV, and without phonons nothing is absorbed between the two.", "The transition across r²SCAN's least direct gap, at Γ, is allowed: its Kane energy 2|p|²/m is 1.38 eV, as a mean over polarisations. Several states lie at each end, and the Kane energy is summed over those at one end.", "Up to 9 eV, the mean ε₂, smoothed, has peaks of 45 at 3.5 eV and 16 at 6.1 eV.", "Light of 589 nm lies above the direct gap, so the index there is the real part of a complex one, which we haven't tested and which can change fast with the wavelength. The index rises by 0.9595 from 656 to 486 nm, for an Abbe number of 4.5, which doesn't count, since the crystal absorbs at or near those wavelengths.", "Sunlight (AM1.5G) offers 37.7 mA/cm² above the band gap of 1.25 eV, of which a film 500 nm thick on a mirror, with no reflection at its front, absorbs 14.1 by direct transitions. With only the radiative loss of a perfect absorber with that gap, a film's efficiency would be 12.0%. With so indirect a gap a real film also absorbs with a phonon's help, as silicon does, and could be far more efficient. That is as uncertain as the absorption near the edge.", "The shift exceeds the gap that it corrects, so the strength of the absorption near the edge is uncertain."], "on_the_method": {"known_error": "In our test on pyrite, in which so large a shift was set by d levels, this method put the edge of absorption over 1 eV too high."}}, "run_times": {"this_property": ["HSE06 single point with band energies (4 atoms, 7×7×7 k-mesh, bands at 3 k-points): 14 s on 16 vCPUs (AMD EPYC).", "r²SCAN single point with independent-particle optics, 2 runs (4 atoms, 9×9×9 k-mesh): 8 s (1 k-point for the optics, 21 empty bands) and 41 s (28 empty bands) on 4 vCPUs (AMD EPYC).", "Together these used 7.0 vCPU-minutes."]}}